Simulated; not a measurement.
{"formula": "PrCuCd", "space_group": "P-62m", "property": "orbital make-up of the electronic states", "method": {"name": "r²SCAN, with Löwdin's projections of the states", "program": "our DFT code", "known_error": "In our tests on 61 crystals, our DFT code and VASP agreed within 0.05 eV on a centre and 1 point on a share nine times in ten, but another choice of orbitals often changes a share by 10 to 60% of itself, and typically moves a centre by 0.1 eV, or by 0.3 for an early metal's d and 0.7 for a metal's p."}, "notes": ["Our DFT code projects the states on free atoms' orbitals, made orthogonal by Löwdin's method, and our own script averages over energy, so counts and shares are approximate.", "A shell's centre is the mean energy of the middle 80% of its filled states, over all its element's atoms, and its marks are the means around their 10% and 90% points. Its count includes its share of the bonds, so a formally empty shell has one too.", "In our tests against measurement (in arXiv:1505.05245 and arXiv:2007.11150), r²SCAN put the d states of Zn and Cd 1.6 to 3.2 eV too high.", "Energies are from the Fermi level, and states are counted down to −12 eV, or −17 for Pr 5d and Cd 4d. A shell may have gaps between its marks, so its centre is a mean and needn't be a level. Weight in a distant band can pull a mark far out, and the centre too.", "Densities of states are of both spins, and are converged to about 5%, except beside narrow peaks and in dips. Those at the Fermi level are averaged over about 0.1 eV, so beside a steep edge they take in its tail.", "The rest of the states lies in shells that aren't named, such as most elements' outer s, or in no orbital, as between the atoms. Most metals' empty p shells aren't projected on, so their neighbours' counts and shares take in part of that weight.", "The d shell of Pr is wide enough to take in part of the neighbours' states, so its weight in the filled states and at the Fermi level can be too high.", "The remaining notes are on the crystal's structure and ground state.", "Pr is calculated as trivalent, with its 4f electrons held in the core, so their moment and levels are left out. Its PAW file is pslibrary's, regenerated with an added f projector that was set by agreement with VASP."], "values": {"filled_shells": {"Pr 5d": {"electrons_per_atom": 2.6, "centre_eV": -1.83, "lower_mark_eV": -4.4, "upper_mark_eV": -0.2}, "Cu 3d": {"electrons_per_atom": 9.7, "centre_eV": -3.11, "lower_mark_eV": -3.5, "upper_mark_eV": -2.7}, "Cd 4d": {"electrons_per_atom": 9.9, "centre_eV": -8.96, "lower_mark_eV": -9.2, "upper_mark_eV": -8.7}}, "states_at_the_fermi_level_per_eV_per_atom": 0.87, "mean_states_per_eV_per_atom_in_ranges_from_the_fermi_level": {"−1.5 to 0 eV": 0.52, "−0.3 to 0 eV": 0.72, "0 to 0.3 eV": 0.82, "0 to 1.5 eV": 0.62}, "shares_at_the_fermi_level_percent": {"Pr 5d": 58, "Cu 3d": 4, "the rest": 38}, "states_at_the_fermi_level_per_eV_per_atom_of_its_element": {"Pr 5d": 1.51, "Cu 3d": 0.098, "Cd 4d": 0.012}}, "structure": {"cell": {"a": 7.597, "c": 4.066}, "sites": [["Pr", "3f", 0.4144, 0, 0], ["Cu", "1a", 0, 0, 0], ["Cu", "2d", "1/3", "2/3", 0.5], ["Cd", "3g", 0.7576, 0, 0.5]], "relaxed_in": "r²SCAN", "starting_structure": "a calculated one from the Materials Project"}, "ground_state": {"method": "r²SCAN", "program": "our DFT code", "energy_above_hull_meV_per_atom": 17, "magnetic_order_without_4f_moments": "none"}, "notes_on_the_results": {"notes": ["Within 1.5 eV of the Fermi level the density of states, per eV and atom and averaged over about 0.1 eV, is highest (0.97) at +0.45 eV. It stays above half of that from −0.97 to +0.72 eV. Within 1.5 eV of the Fermi level it is lowest (0.19) at −1.40 eV."]}, "run_times": {"this_property": ["Our DFT code, r²SCAN single point with density of states (9 atoms, 324 k-points, 1,600-point k-mesh for the density of states): 37 s on 16 vCPUs (AMD EPYC)."]}}